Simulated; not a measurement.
{"material": "amorphous Al₀.₇Ga₀.₃O₁.₂₉N₀.₁₄ on 4H-SiC", "family": "amorphous insulators on GaN and silicon carbide", "design": {"channel": "4H-SiC", "host": "Al", "guest": "Ga", "share": 0.3, "nitrogen": 0.1}, "what": "one periodic stack of amorphous Al₀.₇Ga₀.₃O₁.₂₉N₀.₁₄ and 4H-SiC(0001), with two interfaces", "formula": "Al35Ga15C120H24N8O75Si120", "method": "Quenched from the melt with the learned potential PET-MAD, and partly relaxed in r²SCAN with the channel's inner planes held. The barriers use this stack's line-up, HSE06 edges for the channel, and dielectric-dependent PBE0 edges for the vibrating glass. The channel is two mirrored halves, whose backs are capped with hydrogen and face each other across a gap.", "check_against_measurements": {"summary": "Barriers for holes were compared with 18 photoemission values from three groups, mostly of simple oxides on GaN. A change of insulator within one group's values was 0.63 eV off, against 1.03 eV for predicting no change, but among the metal oxides alone it was hardly better than predicting no change. Barriers for electrons failed the same check (1.6 eV off, no better than no change), and oxynitrides, the interface's own dipole and the other properties are unchecked.", "properties": {"barrier for holes": {"bar": "missed, with an error in a change of 0.63 eV, where 0.5 was allowed and predicting no change gives 1.03", "least_change_taken_as_resolved": "0.65 eV"}}, "failed": {"barrier for electrons": "an error in a change of 1.63 eV, against a bar of 0.50 and 1.60 for predicting no change"}}, "known_limit": "Against 12 measured cases on GaN and SiC, ten of this method's conduction edges were within about 0.8 eV, as often high as low. MgO's was about 3 eV too low, and that of an oxide of Al and Ti 1.5 eV too high. So a change in the barrier for electrons between insulators was no better than predicting none.", "caveats": ["By our own rule, a cell is partly crystallised if its cations' strongest Bragg peak is over half a perfect crystal's. Glassy ones have 0.15 to 0.4 of it, and some lie between.", "The hybrid's gaps of these glasses can miss those of real films by about 2 eV either way. Silica's is 9.9 eV against a measured 8.9 (Afanas'ev and Stesmans, 2000), and MgO's barriers on GaN are 2.3 eV for holes and 0.1 for electrons, against a measured 1.2 and 2.8 (Supardan and colleagues, 2019)."], "against_photoemission": "This very pair wasn't compared. In the check's Al₂O₃ on 4H-SiC, the insulator's conduction edge over the channel's valence edge is 0.82 eV below one group's measured value, and the barrier for holes is 0.71 eV above one group's measured value. Nitrogen moves the valence edge, and this design may miss by another amount.", "quench_ps": 13.8, "partly_crystallised": false, "strongest_bragg_peak_of_the_cations": 0.219, "barriers_ev": {"electrons": 0.179, "holes": 2.192}, "r2scan_gap_at_one_k_point_ev": 2.558, "largest_force_left_ev_angstrom": 0.063, "structure_from_learned_potential": {"lattice_angstrom": [[9.228, 5.328, 0.0], [-9.228, 5.328, 0.0], [0.0, 0.0, 44.823]], "sites_fractional": [["Si", 0.0012, 0.5013, 0.6122], ["Si", 0.1647, 0.8343, 0.6121], ["Si", 0.0037, 0.0065, 0.6104], ["Si", 0.1726, 0.3397, 0.6128], ["Si", 0.3328, 0.6698, 0.6098], ["Si", 0.3321, 0.1638, 0.6123], ["Si", 0.5026, 0.503, 0.6116], ["Si", 0.6674, 0.8355, 0.6117], ["Si", 0.4965, 0.0001, 0.6104], ["Si", 0.6675, 0.3346, 0.6148], ["Si", 0.8284, 0.6655, 0.613], ["Si", 0.8357, 0.1696, 0.6114], ["C", 0.1654, 0.6684, 0.5973], ["C", 0.331, 0.0001, 0.5968], ["C", 0.1711, 0.1723, 0.5976], ["C", 0.3355, 0.5031, 0.5977], ["C", 0.5004, 0.8351, 0.5967], ["C", 0.5004, 0.3326, 0.5989], ["C", 0.6669, 0.6682, 0.5971], ["C", 0.8355, 0.0037, 0.5975], ["C", 0.6678, 0.1689, 0.5987], ["C", 0.8333, 0.5009, 0.599], ["C", 0.9969, 0.8342, 0.5984], ["C", 0.003, 0.3351, 0.5978], ["Si", 0.1662, 0.6671, 0.5553], ["Si", 0.3326, 0.9999, 0.5551], ["Si", 0.1678, 0.1681, 0.5554], ["Si", 0.3336, 0.5001, 0.5553], ["Si", 0.5, 0.8334, 0.555], ["Si", 0.5003, 0.3329, 0.5561], ["Si", 0.6668, 0.6668, 0.5554], ["Si", 0.8337, 0.0007, 0.5553], ["Si", 0.6672, 0.1676, 0.5558], ["Si", 0.8329, 0.5, 0.5562], ["Si", 0.9989, 0.833, 0.5557], ["Si", 0.0006, 0.3334, 0.5555], ["C", 0.1667, 0.5, 0.5413], ["C", 0.3333, 0.8333, 0.5413], ["C", 0.1667, 1.0, 0.5413], ["C", 0.3333, 0.3333, 0.5413], ["C", 0.5, 0.6667, 0.5413], ["C", 0.5, 0.1667, 0.5413], ["C", 0.6667, 0.5, 0.5413], ["C", 0.8333, 0.8333, 0.5413], ["C", 0.6667, 1.0, 0.5413], ["C", 0.8333, 0.3333, 0.5413], ["C", 0.0, 0.6667, 0.5413], ["C", 0.0, 0.1667, 0.5413], ["Si", 0.1667, 0.5, 0.499], ["Si", 0.3333, 0.8333, 0.499], ["Si", 0.1667, 1.0, 0.499], ["Si", 0.3333, 0.3333, 0.499], ["Si", 0.5, 0.6667, 0.499], ["Si", 0.5, 0.1667, 0.499], ["Si", 0.6667, 0.5, 0.499], ["Si", 0.8333, 0.8333, 0.499], ["Si", 0.6667, 1.0, 0.499], ["Si", 0.8333, 0.3333, 0.499], ["Si", 0.0, 0.6667, 0.499], ["Si", 0.0, 0.1667, 0.499], ["C", 0.1667, 0.6667, 0.485], ["C", 0.3333, 0.0, 0.485], ["C", 0.1667, 0.1667, 0.485], ["C", 0.3333, 0.5, 0.485], ["C", 0.5, 0.8333, 0.485], ["C", 0.5, 0.3333, 0.485], ["C", 0.6667, 0.6667, 0.485], ["C", 0.8333, 0.0, 0.485], ["C", 0.6667, 0.1667, 0.485], ["C", 0.8333, 0.5, 0.485], ["C", 0.0, 0.8333, 0.485], ["C", 0.0, 0.3333, 0.485], ["Si", 0.1667, 0.6667, 0.4429], ["Si", 0.3333, 0.0, 0.4429], ["Si", 0.1667, 0.1667, 0.4429], ["Si", 0.3333, 0.5, 0.4429], ["Si", 0.5, 0.8333, 0.4429], ["Si", 0.5, 0.3333, 0.4429], ["Si", 0.6667, 0.6667, 0.4429], ["Si", 0.8333, 0.0, 0.4429], ["Si", 0.6667, 0.1667, 0.4429], ["Si", 0.8333, 0.5, 0.4429], ["Si", 0.0, 0.8333, 0.4429], ["Si", 0.0, 0.3333, 0.4429], ["C", 1.0, 0.5, 0.4289], ["C", 0.1667, 0.8333, 0.4289], ["C", 0.0, 0.0, 0.4289], ["C", 0.1667, 0.3333, 0.4289], ["C", 0.3333, 0.6667, 0.4289], ["C", 0.3333, 0.1667, 0.4289], ["C", 0.5, 0.5, 0.4289], ["C", 0.6667, 0.8333, 0.4289], ["C", 0.5, 1.0, 0.4289], ["C", 0.6667, 0.3333, 0.4289], ["C", 0.8333, 0.6667, 0.4289], ["C", 0.8333, 0.1667, 0.4289], ["Si", 1.0, 0.5, 0.3867], ["Si", 0.1667, 0.8333, 0.3867], ["Si", 0.0, 0.0, 0.3867], ["Si", 0.1667, 0.3333, 0.3867], ["Si", 0.3333, 0.6667, 0.3867], ["Si", 0.3333, 0.1667, 0.3867], ["Si", 0.5, 0.5, 0.3867], ["Si", 0.6667, 0.8333, 0.3867], ["Si", 0.5, 1.0, 0.3867], ["Si", 0.6667, 0.3333, 0.3867], ["Si", 0.8333, 0.6667, 0.3867], ["Si", 0.8333, 0.1667, 0.3867], ["C", 0.1667, 0.6667, 0.3726], ["C", 0.3333, 0.0, 0.3726], ["C", 0.1667, 0.1667, 0.3726], ["C", 0.3333, 0.5, 0.3726], ["C", 0.5, 0.8333, 0.3726], ["C", 0.5, 0.3333, 0.3726], ["C", 0.6667, 0.6667, 0.3726], ["C", 0.8333, 0.0, 0.3726], ["C", 0.6667, 0.1667, 0.3726], ["C", 0.8333, 0.5, 0.3726], ["C", 0.0, 0.8333, 0.3726], ["C", 0.0, 0.3333, 0.3726], ["H", 0.1667, 0.6667, 0.3488], ["H", 0.3333, 0.0, 0.3488], ["H", 0.1667, 0.1667, 0.3488], ["H", 0.3333, 0.5, 0.3488], ["H", 0.5, 0.8333, 0.3488], ["H", 0.5, 0.3333, 0.3488], ["H", 0.6667, 0.6667, 0.3488], ["H", 0.8333, 0.0, 0.3488], ["H", 0.6667, 0.1667, 0.3488], ["H", 0.8333, 0.5, 0.3488], ["H", 0.0, 0.8333, 0.3488], ["H", 0.0, 0.3333, 0.3488], ["Si", 0.0052, 0.497, 0.0004], ["Si", 0.1659, 0.8298, 0.0006], ["Si", 0.9936, 0.9918, 0.0002], ["Si", 0.1691, 0.3364, 0.0013], ["Si", 0.334, 0.6708, 0.0003], ["Si", 0.3336, 0.1663, 0.9994], ["Si", 0.498, 0.4969, 0.9998], ["Si", 0.658, 0.8341, 0.9981], ["Si", 0.4991, 0.0024, 0.9997], ["Si", 0.6672, 0.3334, 0.0004], ["Si", 0.8328, 0.6642, 0.0013], ["Si", 0.8397, 0.1638, 0.9992], ["C", 0.1674, 0.6654, 0.0149], ["C", 0.333, 0.001, 0.0136], ["C", 0.1648, 0.1643, 0.0125], ["C", 0.3357, 0.5036, 0.0142], ["C", 0.4966, 0.8362, 0.0142], ["C", 0.4995, 0.3318, 0.0144], ["C", 0.6639, 0.6668, 0.0128], ["C", 0.8293, 0.9947, 0.0141], ["C", 0.6694, 0.1666, 0.0125], ["C", 0.8351, 0.4977, 0.0136], ["C", 0.9995, 0.8307, 0.0145], ["C", 0.0011, 0.3307, 0.0149], ["Si", 0.1669, 0.6664, 0.0565], ["Si", 0.3336, 0.0004, 0.056], ["Si", 0.1662, 0.1661, 0.0558], ["Si", 0.334, 0.5012, 0.0563], ["Si", 0.4994, 0.834, 0.0562], ["Si", 0.4999, 0.3331, 0.0563], ["Si", 0.6659, 0.6671, 0.0556], ["Si", 0.8322, 0.9987, 0.056], ["Si", 0.6672, 0.1665, 0.0557], ["Si", 0.8336, 0.4994, 0.0561], ["Si", 0.9997, 0.8329, 0.0564], ["Si", 0.0001, 0.3327, 0.0565], ["C", 0.1667, 0.5, 0.0701], ["C", 0.3333, 0.8333, 0.0701], ["C", 0.1667, 1.0, 0.0701], ["C", 0.3333, 0.3333, 0.0701], ["C", 0.5, 0.6667, 0.0701], ["C", 0.5, 0.1667, 0.0701], ["C", 0.6667, 0.5, 0.0701], ["C", 0.8333, 0.8333, 0.0701], ["C", 0.6667, 1.0, 0.0701], ["C", 0.8333, 0.3333, 0.0701], ["C", 0.0, 0.6667, 0.0701], ["C", 0.0, 0.1667, 0.0701], ["Si", 0.1667, 0.5, 0.1123], ["Si", 0.3333, 0.8333, 0.1123], ["Si", 0.1667, 1.0, 0.1123], ["Si", 0.3333, 0.3333, 0.1123], ["Si", 0.5, 0.6667, 0.1123], ["Si", 0.5, 0.1667, 0.1123], ["Si", 0.6667, 0.5, 0.1123], ["Si", 0.8333, 0.8333, 0.1123], ["Si", 0.6667, 1.0, 0.1123], ["Si", 0.8333, 0.3333, 0.1123], ["Si", 0.0, 0.6667, 0.1123], ["Si", 0.0, 0.1667, 0.1123], ["C", 0.1667, 0.6667, 0.1264], ["C", 0.3333, 0.0, 0.1264], ["C", 0.1667, 0.1667, 0.1264], ["C", 0.3333, 0.5, 0.1264], ["C", 0.5, 0.8333, 0.1264], ["C", 0.5, 0.3333, 0.1264], ["C", 0.6667, 0.6667, 0.1264], ["C", 0.8333, 0.0, 0.1264], ["C", 0.6667, 0.1667, 0.1264], ["C", 0.8333, 0.5, 0.1264], ["C", 0.0, 0.8333, 0.1264], ["C", 0.0, 0.3333, 0.1264], ["Si", 0.1667, 0.6667, 0.1685], ["Si", 0.3333, 0.0, 0.1685], ["Si", 0.1667, 0.1667, 0.1685], ["Si", 0.3333, 0.5, 0.1685], ["Si", 0.5, 0.8333, 0.1685], ["Si", 0.5, 0.3333, 0.1685], ["Si", 0.6667, 0.6667, 0.1685], ["Si", 0.8333, 0.0, 0.1685], ["Si", 0.6667, 0.1667, 0.1685], ["Si", 0.8333, 0.5, 0.1685], ["Si", 0.0, 0.8333, 0.1685], ["Si", 0.0, 0.3333, 0.1685], ["C", 1.0, 0.5, 0.1824], ["C", 0.1667, 0.8333, 0.1824], ["C", 0.0, 0.0, 0.1824], ["C", 0.1667, 0.3333, 0.1824], ["C", 0.3333, 0.6667, 0.1824], ["C", 0.3333, 0.1667, 0.1824], ["C", 0.5, 0.5, 0.1824], ["C", 0.6667, 0.8333, 0.1824], ["C", 0.5, 1.0, 0.1824], ["C", 0.6667, 0.3333, 0.1824], ["C", 0.8333, 0.6667, 0.1824], ["C", 0.8333, 0.1667, 0.1824], ["Si", 1.0, 0.5, 0.2247], ["Si", 0.1667, 0.8333, 0.2247], ["Si", 0.0, 0.0, 0.2247], ["Si", 0.1667, 0.3333, 0.2247], ["Si", 0.3333, 0.6667, 0.2247], ["Si", 0.3333, 0.1667, 0.2247], ["Si", 0.5, 0.5, 0.2247], ["Si", 0.6667, 0.8333, 0.2247], ["Si", 0.5, 1.0, 0.2247], ["Si", 0.6667, 0.3333, 0.2247], ["Si", 0.8333, 0.6667, 0.2247], ["Si", 0.8333, 0.1667, 0.2247], ["C", 0.1667, 0.6667, 0.2388], ["C", 0.3333, 0.0, 0.2388], ["C", 0.1667, 0.1667, 0.2388], ["C", 0.3333, 0.5, 0.2388], ["C", 0.5, 0.8333, 0.2388], ["C", 0.5, 0.3333, 0.2388], ["C", 0.6667, 0.6667, 0.2388], ["C", 0.8333, 0.0, 0.2388], ["C", 0.6667, 0.1667, 0.2388], ["C", 0.8333, 0.5, 0.2388], ["C", 0.0, 0.8333, 0.2388], ["C", 0.0, 0.3333, 0.2388], ["H", 0.1667, 0.6667, 0.2626], ["H", 0.3333, 0.0, 0.2626], ["H", 0.1667, 0.1667, 0.2626], ["H", 0.3333, 0.5, 0.2626], ["H", 0.5, 0.8333, 0.2626], ["H", 0.5, 0.3333, 0.2626], ["H", 0.6667, 0.6667, 0.2626], ["H", 0.8333, 0.0, 0.2626], ["H", 0.6667, 0.1667, 0.2626], ["H", 0.8333, 0.5, 0.2626], ["H", 0.0, 0.8333, 0.2626], ["H", 0.0, 0.3333, 0.2626], ["N", 0.1751, 0.3501, 0.6528], ["O", 0.0161, 0.0683, 0.8605], ["Ga", 0.6867, 0.7872, 0.8945], ["Al", 0.2348, 0.6081, 0.8214], ["Ga", 0.5318, 0.0929, 0.8341], ["O", 0.8914, 0.341, 0.7052], ["O", 0.5638, 0.5163, 0.8176], ["O", 0.8348, 0.7935, 0.749], ["Al", 0.7066, 0.0904, 0.8927], ["O", 0.1049, 0.8052, 0.7443], ["O", 0.5652, 0.2771, 0.8545], ["O", 0.7301, 0.8723, 0.8249], ["Al", 0.5773, 0.6885, 0.8302], ["O", 0.6259, 0.84, 0.9628], ["Al", 0.9278, 0.2281, 0.7277], ["O", 0.9744, 0.9715, 0.9636], ["N", 0.9871, 0.8743, 0.6928], ["Ga", 0.475, 0.1657, 0.6789], ["Ga", 0.0017, 0.8696, 0.7707], ["O", 0.8618, 0.9407, 0.9145], ["O", 0.32, 0.8316, 0.9129], ["O", 0.3636, 0.1907, 0.7531], ["O", 0.1076, 0.5664, 0.9149], ["O", 0.1576, 0.8409, 0.648], ["O", 0.5726, 0.8059, 0.7496], ["Al", 0.2731, 0.8005, 0.8738], ["N", 0.4198, 0.66, 0.8054], ["Al", 0.143, 0.7436, 0.9308], ["O", 0.033, 0.4938, 0.965], ["O", 0.3312, 0.6754, 0.6472], ["O", 0.4896, 0.4749, 0.9631], ["Al", 0.3346, 0.1587, 0.7926], ["O", 0.6552, 0.3323, 0.963], ["O", 0.4948, 0.0107, 0.9614], ["O", 0.0583, 0.3216, 0.7537], ["O", 0.6687, 0.3214, 0.749], ["N", 0.4858, 0.3459, 0.6951], ["O", 0.5283, 0.5223, 0.7535], ["Al", 0.9311, 0.9631, 0.7216], ["Al", 0.665, 0.5014, 0.6753], ["N", 0.6608, 0.8417, 0.649], ["Al", 0.9471, 0.0999, 0.9377], ["O", 0.9958, 0.1456, 0.703], ["O", 0.2926, 0.7014, 0.7542], ["Al", 0.7663, 0.0611, 0.8161], ["O", 0.461, 0.8282, 0.6997], ["Ga", 0.3587, 0.4098, 0.6772], ["O", 0.2685, 0.6404, 0.8606], ["Al", 0.0813, 0.208, 0.776], ["O", 0.8285, 0.5484, 0.7052], ["Al", 0.8379, 0.4347, 0.7318], ["Ga", 0.9218, 0.4025, 0.9095], ["O", 0.193, 0.359, 0.9648], ["Al", 0.6332, 0.3945, 0.8225], ["O", 0.0056, 0.7727, 0.9171], ["Al", 0.6141, 0.969, 0.7213], ["O", 0.5255, 0.2179, 0.8015], ["O", 0.2554, 0.9711, 0.7834], ["Ga", 0.0112, 0.7159, 0.7027], ["Al", 0.1462, 0.1955, 0.833], ["O", 0.1004, 0.7741, 0.8616], ["O", 0.5744, 0.9847, 0.7995], ["Al", 0.1697, 0.5332, 0.6688], ["O", 0.8638, 0.1604, 0.9637], ["Al", 0.0127, 0.1788, 0.6648], ["Ga", 0.4216, 0.4973, 0.7878], ["Al", 0.1931, 0.5106, 0.944], ["O", 0.9766, 0.1293, 0.8091], ["Al", 0.064, 0.2048, 0.8874], ["O", 0.4827, 0.9855, 0.6465], ["O", 0.8541, 0.1824, 0.6498], ["Al", 0.3118, 0.004, 0.7418], ["Al", 0.1859, 0.8902, 0.8229], ["O", 0.263, 0.2974, 0.7951], ["Al", 0.8831, 0.8102, 0.9374], ["O", 0.692, 0.089, 0.8526], ["O", 0.6002, 0.9047, 0.9056], ["O", 0.3349, 0.6803, 0.9621], ["O", 0.3161, 0.1397, 0.6494], ["O", 0.0477, 0.0508, 0.7548], ["Ga", 0.514, 0.3531, 0.736], ["Al", 0.6552, 0.7107, 0.7345], ["O", 0.2978, 0.0204, 0.7011], ["O", 0.168, 0.8242, 0.9651], ["Al", 0.7672, 0.2574, 0.674], ["O", 0.1369, 0.1891, 0.9216], ["O", 0.703, 0.6722, 0.9222], ["Al", 0.6156, 0.3225, 0.8909], ["O", 0.3107, 0.4794, 0.918], ["O", 0.7515, 0.9128, 0.7089], ["N", 0.9055, 0.219, 0.903], ["O", 0.5073, 0.5007, 0.6482], ["O", 0.0204, 0.0326, 0.6473], ["O", 0.2078, 0.3338, 0.8627], ["Ga", 0.9067, 0.8976, 0.8394], ["Al", 0.6385, 0.1513, 0.7693], ["Ga", 0.9185, 0.6687, 0.8815], ["O", 0.8031, 0.6541, 0.6496], ["O", 0.2382, 0.096, 0.8278], ["O", 0.62, 0.1192, 0.6945], ["O", 0.1737, 0.7215, 0.8053], ["Al", 0.1269, 0.6782, 0.767], ["O", 0.3484, 0.1772, 0.9619], ["Al", 0.4965, 0.8387, 0.6616], ["O", 0.6485, 0.6408, 0.698], ["Ga", 0.7787, 0.8042, 0.6746], ["Ga", 0.9207, 0.4171, 0.8017], ["O", 0.4782, 0.9974, 0.7488], ["Ga", 0.6626, 0.5029, 0.9405], ["Al", 0.487, 0.8534, 0.9397], ["O", 0.1455, 0.6481, 0.6985], ["O", 0.7847, 0.2235, 0.7978], ["O", 0.8107, 0.7488, 0.8662], ["O", 0.5273, 0.6535, 0.8687], ["Al", 0.3114, 0.6791, 0.7159], ["O", 0.7565, 0.1126, 0.7446], ["O", 0.9586, 0.5175, 0.7627], ["Al", 0.5068, 0.1779, 0.9427], ["O", 0.3583, 0.9365, 0.8456], ["O", 0.8181, 0.4836, 0.8219], ["O", 0.4911, 0.3271, 0.918], ["Al", 0.1628, 0.9781, 0.6707], ["O", 0.6003, 0.1644, 0.9091], ["Ga", 0.3323, 0.5238, 0.8782], ["Al", 0.4624, 0.8189, 0.7765], ["O", 0.999, 0.8461, 0.8112], ["O", 0.8295, 0.6573, 0.9649], ["N", 0.7977, 0.4759, 0.9005], ["O", 0.0915, 0.4379, 0.8141], ["N", 0.6689, 0.3335, 0.6536], ["O", 0.0135, 0.4987, 0.6483], ["Al", 0.3196, 0.3261, 0.9383], ["O", 0.2923, 0.5221, 0.698]]}, "structure_after_r2scan": {"lattice_angstrom": [[9.228, 5.328, 0.0], [-9.228, 5.328, 0.0], [0.0, 0.0, 44.823]], "sites_fractional": [["Si", 0.0005, 0.5, 0.6119], ["Si", 0.1635, 0.833, 0.6118], ["Si", 0.0023, 0.0045, 0.61], ["Si", 0.1709, 0.3376, 0.6124], ["Si", 0.3317, 0.6681, 0.6096], ["Si", 0.3309, 0.1623, 0.6118], ["Si", 0.5012, 0.501, 0.6113], ["Si", 0.6662, 0.8336, 0.6116], ["Si", 0.4952, 0.9981, 0.6102], ["Si", 0.6661, 0.3325, 0.6145], ["Si", 0.8273, 0.6635, 0.6126], ["Si", 0.8341, 0.1678, 0.611], ["C", 0.1646, 0.6673, 0.5972], ["C", 0.3304, 0.9988, 0.5967], ["C", 0.1697, 0.1703, 0.5974], ["C", 0.3345, 0.5017, 0.5976], ["C", 0.4992, 0.8334, 0.5966], ["C", 0.4993, 0.3313, 0.5988], ["C", 0.6657, 0.6665, 0.597], ["C", 0.8342, 0.0018, 0.5974], ["C", 0.6663, 0.1668, 0.5986], ["C", 0.8324, 0.4991, 0.5989], ["C", 0.9958, 0.8326, 0.5983], ["C", 0.0013, 0.3334, 0.5976], ["Si", 0.166, 0.667, 0.5552], ["Si", 0.3326, 0.9997, 0.5551], ["Si", 0.1677, 0.1678, 0.5553], ["Si", 0.3334, 0.4999, 0.5553], ["Si", 0.4998, 0.833, 0.5549], ["Si", 0.5001, 0.3326, 0.556], ["Si", 0.6665, 0.6666, 0.5553], ["Si", 0.8334, 0.0003, 0.5552], ["Si", 0.6669, 0.1672, 0.5557], ["Si", 0.8328, 0.4996, 0.5561], ["Si", 0.9987, 0.8327, 0.5557], ["Si", 0.0005, 0.3332, 0.5555], ["C", 0.1667, 0.5, 0.5413], ["C", 0.3333, 0.8333, 0.5413], ["C", 0.1667, 1.0, 0.5413], ["C", 0.3333, 0.3333, 0.5413], ["C", 0.5, 0.6667, 0.5413], ["C", 0.5, 0.1667, 0.5413], ["C", 0.6667, 0.5, 0.5413], ["C", 0.8333, 0.8333, 0.5413], ["C", 0.6667, 1.0, 0.5413], ["C", 0.8333, 0.3333, 0.5413], ["C", 0.0, 0.6667, 0.5413], ["C", 0.0, 0.1667, 0.5413], ["Si", 0.1667, 0.5, 0.499], ["Si", 0.3333, 0.8333, 0.499], ["Si", 0.1667, 1.0, 0.499], ["Si", 0.3333, 0.3333, 0.499], ["Si", 0.5, 0.6667, 0.499], ["Si", 0.5, 0.1667, 0.499], ["Si", 0.6667, 0.5, 0.499], ["Si", 0.8333, 0.8333, 0.499], ["Si", 0.6667, 1.0, 0.499], ["Si", 0.8333, 0.3333, 0.499], ["Si", 0.0, 0.6667, 0.499], ["Si", 0.0, 0.1667, 0.499], ["C", 0.1667, 0.6667, 0.485], ["C", 0.3333, 0.0, 0.485], ["C", 0.1667, 0.1667, 0.485], ["C", 0.3333, 0.5, 0.485], ["C", 0.5, 0.8333, 0.485], ["C", 0.5, 0.3333, 0.485], ["C", 0.6667, 0.6667, 0.485], ["C", 0.8333, 0.0, 0.485], ["C", 0.6667, 0.1667, 0.485], ["C", 0.8333, 0.5, 0.485], ["C", 0.0, 0.8333, 0.485], ["C", 0.0, 0.3333, 0.485], ["Si", 0.1667, 0.6667, 0.4429], ["Si", 0.3333, 0.0, 0.4429], ["Si", 0.1667, 0.1667, 0.4429], ["Si", 0.3333, 0.5, 0.4429], ["Si", 0.5, 0.8333, 0.4429], ["Si", 0.5, 0.3333, 0.4429], ["Si", 0.6667, 0.6667, 0.4429], ["Si", 0.8333, 0.0, 0.4429], ["Si", 0.6667, 0.1667, 0.4429], ["Si", 0.8333, 0.5, 0.4429], ["Si", 0.0, 0.8333, 0.4429], ["Si", 0.0, 0.3333, 0.4429], ["C", 1.0, 0.5, 0.4289], ["C", 0.1667, 0.8333, 0.4289], ["C", 0.0, 0.0, 0.4289], ["C", 0.1667, 0.3333, 0.4289], ["C", 0.3333, 0.6667, 0.4289], ["C", 0.3333, 0.1667, 0.4289], ["C", 0.5, 0.5, 0.4289], ["C", 0.6667, 0.8333, 0.4289], ["C", 0.5, 1.0, 0.4289], ["C", 0.6667, 0.3333, 0.4289], ["C", 0.8333, 0.6667, 0.4289], ["C", 0.8333, 0.1667, 0.4289], ["Si", 1.0, 0.5, 0.3867], ["Si", 0.1667, 0.8333, 0.3867], ["Si", 0.0, 0.0, 0.3867], ["Si", 0.1667, 0.3333, 0.3867], ["Si", 0.3333, 0.6667, 0.3867], ["Si", 0.3333, 0.1667, 0.3867], ["Si", 0.5, 0.5, 0.3867], ["Si", 0.6667, 0.8333, 0.3867], ["Si", 0.5, 1.0, 0.3867], ["Si", 0.6667, 0.3333, 0.3867], ["Si", 0.8333, 0.6667, 0.3867], ["Si", 0.8333, 0.1667, 0.3867], ["C", 0.1667, 0.6667, 0.3726], ["C", 0.3333, 0.0, 0.3726], ["C", 0.1667, 0.1667, 0.3726], ["C", 0.3333, 0.5, 0.3726], ["C", 0.5, 0.8333, 0.3726], ["C", 0.5, 0.3333, 0.3726], ["C", 0.6667, 0.6667, 0.3726], ["C", 0.8333, 0.0, 0.3726], ["C", 0.6667, 0.1667, 0.3726], ["C", 0.8333, 0.5, 0.3726], ["C", 0.0, 0.8333, 0.3726], ["C", 0.0, 0.3333, 0.3726], ["H", 0.1667, 0.6667, 0.3488], ["H", 0.3333, 0.0, 0.3488], ["H", 0.1667, 0.1667, 0.3488], ["H", 0.3333, 0.5, 0.3488], ["H", 0.5, 0.8333, 0.3488], ["H", 0.5, 0.3333, 0.3488], ["H", 0.6667, 0.6667, 0.3488], ["H", 0.8333, 0.0, 0.3488], ["H", 0.6667, 0.1667, 0.3488], ["H", 0.8333, 0.5, 0.3488], ["H", 0.0, 0.8333, 0.3488], ["H", 0.0, 0.3333, 0.3488], ["Si", 0.0051, 0.497, 0.0], ["Si", 0.1662, 0.8302, 0.0003], ["Si", 0.9941, 0.9922, 0.0001], ["Si", 0.1695, 0.3364, 0.0011], ["Si", 0.3345, 0.671, 0.0002], ["Si", 0.3339, 0.1664, 0.9993], ["Si", 0.4987, 0.4973, 0.9997], ["Si", 0.6589, 0.8345, 0.9981], ["Si", 0.4996, 0.0027, 0.9996], ["Si", 0.6677, 0.3337, 0.0003], ["Si", 0.8333, 0.6647, 0.001], ["Si", 0.8403, 0.164, 0.999], ["C", 0.1674, 0.6657, 0.0146], ["C", 0.3332, 0.001, 0.0134], ["C", 0.1652, 0.1645, 0.0123], ["C", 0.3361, 0.5037, 0.014], ["C", 0.4972, 0.8363, 0.0141], ["C", 0.5, 0.332, 0.0143], ["C", 0.6648, 0.6672, 0.0127], ["C", 0.83, 0.9951, 0.014], ["C", 0.67, 0.1668, 0.0123], ["C", 0.8355, 0.4981, 0.0133], ["C", 0.0001, 0.831, 0.0144], ["C", 0.0014, 0.3309, 0.0147], ["Si", 0.1669, 0.6663, 0.0563], ["Si", 0.3335, 0.0003, 0.0559], ["Si", 0.1662, 0.166, 0.0557], ["Si", 0.3341, 0.5013, 0.0562], ["Si", 0.4992, 0.834, 0.0562], ["Si", 0.4999, 0.3329, 0.0562], ["Si", 0.666, 0.6671, 0.0556], ["Si", 0.8322, 0.9986, 0.0559], ["Si", 0.6674, 0.1665, 0.0556], ["Si", 0.8338, 0.4993, 0.056], ["Si", 0.9998, 0.8329, 0.0563], ["Si", 0.0001, 0.3327, 0.0563], ["C", 0.1667, 0.5, 0.0701], ["C", 0.3333, 0.8333, 0.0701], ["C", 0.1667, 1.0, 0.0701], ["C", 0.3333, 0.3333, 0.0701], ["C", 0.5, 0.6667, 0.0701], ["C", 0.5, 0.1667, 0.0701], ["C", 0.6667, 0.5, 0.0701], ["C", 0.8333, 0.8333, 0.0701], ["C", 0.6667, 1.0, 0.0701], ["C", 0.8333, 0.3333, 0.0701], ["C", 0.0, 0.6667, 0.0701], ["C", 0.0, 0.1667, 0.0701], ["Si", 0.1667, 0.5, 0.1123], ["Si", 0.3333, 0.8333, 0.1123], ["Si", 0.1667, 1.0, 0.1123], ["Si", 0.3333, 0.3333, 0.1123], ["Si", 0.5, 0.6667, 0.1123], ["Si", 0.5, 0.1667, 0.1123], ["Si", 0.6667, 0.5, 0.1123], ["Si", 0.8333, 0.8333, 0.1123], ["Si", 0.6667, 1.0, 0.1123], ["Si", 0.8333, 0.3333, 0.1123], ["Si", 0.0, 0.6667, 0.1123], ["Si", 0.0, 0.1667, 0.1123], ["C", 0.1667, 0.6667, 0.1264], ["C", 0.3333, 0.0, 0.1264], ["C", 0.1667, 0.1667, 0.1264], ["C", 0.3333, 0.5, 0.1264], ["C", 0.5, 0.8333, 0.1264], ["C", 0.5, 0.3333, 0.1264], ["C", 0.6667, 0.6667, 0.1264], ["C", 0.8333, 0.0, 0.1264], ["C", 0.6667, 0.1667, 0.1264], ["C", 0.8333, 0.5, 0.1264], ["C", 0.0, 0.8333, 0.1264], ["C", 0.0, 0.3333, 0.1264], ["Si", 0.1667, 0.6667, 0.1685], ["Si", 0.3333, 0.0, 0.1685], ["Si", 0.1667, 0.1667, 0.1685], ["Si", 0.3333, 0.5, 0.1685], ["Si", 0.5, 0.8333, 0.1685], ["Si", 0.5, 0.3333, 0.1685], ["Si", 0.6667, 0.6667, 0.1685], ["Si", 0.8333, 0.0, 0.1685], ["Si", 0.6667, 0.1667, 0.1685], ["Si", 0.8333, 0.5, 0.1685], ["Si", 0.0, 0.8333, 0.1685], ["Si", 0.0, 0.3333, 0.1685], ["C", 1.0, 0.5, 0.1824], ["C", 0.1667, 0.8333, 0.1824], ["C", 0.0, 0.0, 0.1824], ["C", 0.1667, 0.3333, 0.1824], ["C", 0.3333, 0.6667, 0.1824], ["C", 0.3333, 0.1667, 0.1824], ["C", 0.5, 0.5, 0.1824], ["C", 0.6667, 0.8333, 0.1824], ["C", 0.5, 1.0, 0.1824], ["C", 0.6667, 0.3333, 0.1824], ["C", 0.8333, 0.6667, 0.1824], ["C", 0.8333, 0.1667, 0.1824], ["Si", 1.0, 0.5, 0.2247], ["Si", 0.1667, 0.8333, 0.2247], ["Si", 0.0, 0.0, 0.2247], ["Si", 0.1667, 0.3333, 0.2247], ["Si", 0.3333, 0.6667, 0.2247], ["Si", 0.3333, 0.1667, 0.2247], ["Si", 0.5, 0.5, 0.2247], ["Si", 0.6667, 0.8333, 0.2247], ["Si", 0.5, 1.0, 0.2247], ["Si", 0.6667, 0.3333, 0.2247], ["Si", 0.8333, 0.6667, 0.2247], ["Si", 0.8333, 0.1667, 0.2247], ["C", 0.1667, 0.6667, 0.2388], ["C", 0.3333, 0.0, 0.2388], ["C", 0.1667, 0.1667, 0.2388], ["C", 0.3333, 0.5, 0.2388], ["C", 0.5, 0.8333, 0.2388], ["C", 0.5, 0.3333, 0.2388], ["C", 0.6667, 0.6667, 0.2388], ["C", 0.8333, 0.0, 0.2388], ["C", 0.6667, 0.1667, 0.2388], ["C", 0.8333, 0.5, 0.2388], ["C", 0.0, 0.8333, 0.2388], ["C", 0.0, 0.3333, 0.2388], ["H", 0.1667, 0.6667, 0.2626], ["H", 0.3333, 0.0, 0.2626], ["H", 0.1667, 0.1667, 0.2626], ["H", 0.3333, 0.5, 0.2626], ["H", 0.5, 0.8333, 0.2626], ["H", 0.5, 0.3333, 0.2626], ["H", 0.6667, 0.6667, 0.2626], ["H", 0.8333, 0.0, 0.2626], ["H", 0.6667, 0.1667, 0.2626], ["H", 0.8333, 0.5, 0.2626], ["H", 0.0, 0.8333, 0.2626], ["H", 0.0, 0.3333, 0.2626], ["N", 0.1736, 0.3477, 0.6525], ["O", 0.0167, 0.0714, 0.8605], ["Ga", 0.6879, 0.7886, 0.8943], ["Al", 0.2341, 0.6095, 0.8212], ["Ga", 0.5326, 0.0951, 0.8338], ["O", 0.8876, 0.3373, 0.7051], ["O", 0.5619, 0.5165, 0.8172], ["O", 0.8341, 0.7908, 0.7487], ["Al", 0.7085, 0.0926, 0.8927], ["O", 0.1059, 0.8064, 0.744], ["O", 0.567, 0.2794, 0.8542], ["O", 0.7298, 0.8737, 0.8244], ["Al", 0.5773, 0.6893, 0.8299], ["O", 0.6281, 0.8414, 0.9627], ["Al", 0.9242, 0.2246, 0.7275], ["O", 0.9745, 0.9711, 0.9634], ["N", 0.9849, 0.8719, 0.6923], ["Ga", 0.4733, 0.163, 0.6782], ["Ga", 0.0011, 0.8693, 0.7706], ["O", 0.863, 0.9414, 0.9142], ["O", 0.3216, 0.8354, 0.9124], ["O", 0.3618, 0.1892, 0.7527], ["O", 0.111, 0.5699, 0.9147], ["O", 0.1558, 0.8398, 0.6478], ["O", 0.5717, 0.8048, 0.7499], ["Al", 0.2744, 0.8042, 0.8735], ["N", 0.4189, 0.6606, 0.8052], ["Al", 0.1455, 0.7472, 0.9304], ["O", 0.0329, 0.4926, 0.9645], ["O", 0.3302, 0.6733, 0.6471], ["O", 0.4901, 0.4762, 0.963], ["Al", 0.3332, 0.159, 0.7923], ["O", 0.6562, 0.3328, 0.9627], ["O", 0.4962, 0.0119, 0.9612], ["O", 0.0548, 0.3202, 0.7533], ["O", 0.6668, 0.3191, 0.7484], ["N", 0.4837, 0.3426, 0.6947], ["O", 0.5266, 0.5217, 0.7529], ["Al", 0.9288, 0.9598, 0.7213], ["Al", 0.6625, 0.4979, 0.6748], ["N", 0.6584, 0.8389, 0.649], ["Al", 0.9483, 0.0999, 0.9376], ["O", 0.9909, 0.1419, 0.7027], ["O", 0.2911, 0.6988, 0.7541], ["Al", 0.7648, 0.062, 0.816], ["O", 0.4593, 0.8243, 0.6997], ["Ga", 0.3565, 0.4057, 0.6767], ["O", 0.2698, 0.6439, 0.8603], ["Al", 0.079, 0.2083, 0.7758], ["O", 0.8279, 0.546, 0.7046], ["Al", 0.8365, 0.4338, 0.7315], ["Ga", 0.924, 0.4058, 0.9104], ["O", 0.1945, 0.3603, 0.9645], ["Al", 0.6317, 0.3954, 0.8221], ["O", 0.0061, 0.7737, 0.9167], ["Al", 0.6111, 0.9657, 0.7215], ["O", 0.5241, 0.2187, 0.8012], ["O", 0.2531, 0.9717, 0.7833], ["Ga", 0.0098, 0.7137, 0.7017], ["Al", 0.1461, 0.1973, 0.8329], ["O", 0.1014, 0.7762, 0.8612], ["O", 0.573, 0.9854, 0.7994], ["Al", 0.1689, 0.5303, 0.6684], ["O", 0.8655, 0.1605, 0.9635], ["Al", 0.0105, 0.1768, 0.6646], ["Ga", 0.4203, 0.4985, 0.7872], ["Al", 0.1953, 0.5123, 0.9439], ["O", 0.976, 0.1303, 0.8091], ["Al", 0.0656, 0.2082, 0.8874], ["O", 0.4806, 0.9828, 0.6464], ["O", 0.8523, 0.1803, 0.6495], ["Al", 0.3093, 0.0024, 0.7415], ["Al", 0.1854, 0.8918, 0.8227], ["O", 0.2613, 0.2979, 0.7947], ["Al", 0.8839, 0.8107, 0.9373], ["O", 0.6932, 0.0908, 0.8525], ["O", 0.6017, 0.9064, 0.9056], ["O", 0.3367, 0.6816, 0.9618], ["O", 0.3145, 0.1386, 0.6491], ["O", 0.0434, 0.0498, 0.7547], ["Ga", 0.5113, 0.3516, 0.7355], ["Al", 0.6548, 0.7118, 0.7339], ["O", 0.2952, 0.0184, 0.7009], ["O", 0.1685, 0.8251, 0.9648], ["Al", 0.7641, 0.2532, 0.6739], ["O", 0.1385, 0.1901, 0.9213], ["O", 0.7031, 0.6729, 0.9219], ["Al", 0.6171, 0.3244, 0.8907], ["O", 0.3113, 0.4804, 0.9176], ["O", 0.748, 0.9072, 0.7092], ["N", 0.9075, 0.2224, 0.9029], ["O", 0.5056, 0.4973, 0.648], ["O", 0.0186, 0.0313, 0.647], ["O", 0.2085, 0.337, 0.8624], ["Ga", 0.9073, 0.9012, 0.8392], ["Al", 0.6367, 0.1501, 0.769], ["Ga", 0.919, 0.6701, 0.8812], ["O", 0.801, 0.6504, 0.6492], ["O", 0.2371, 0.0973, 0.8276], ["O", 0.618, 0.1146, 0.6945], ["O", 0.175, 0.7239, 0.8049], ["Al", 0.1267, 0.6788, 0.7666], ["O", 0.3497, 0.1783, 0.9617], ["Al", 0.4944, 0.8364, 0.6616], ["O", 0.648, 0.6374, 0.6978], ["Ga", 0.7765, 0.8001, 0.6741], ["Ga", 0.9191, 0.4175, 0.8013], ["O", 0.4758, 0.9946, 0.7487], ["Ga", 0.6622, 0.5042, 0.9406], ["Al", 0.49, 0.8554, 0.94], ["O", 0.1445, 0.6458, 0.6982], ["O", 0.7833, 0.2236, 0.7974], ["O", 0.8119, 0.7516, 0.866], ["O", 0.528, 0.6544, 0.8684], ["Al", 0.3092, 0.675, 0.7158], ["O", 0.7539, 0.1095, 0.7446], ["O", 0.958, 0.5181, 0.7623], ["Al", 0.5082, 0.1793, 0.9427], ["O", 0.3587, 0.9392, 0.8452], ["O", 0.8163, 0.4853, 0.8209], ["O", 0.4922, 0.3289, 0.9177], ["Al", 0.161, 0.9772, 0.6703], ["O", 0.6022, 0.1668, 0.909], ["Ga", 0.3326, 0.5267, 0.878], ["Al", 0.461, 0.8189, 0.7764], ["O", 0.9984, 0.8477, 0.8112], ["O", 0.8303, 0.6582, 0.9645], ["N", 0.7999, 0.4773, 0.9], ["O", 0.09, 0.44, 0.8141], ["N", 0.6654, 0.3288, 0.6535], ["O", 0.0138, 0.4971, 0.648], ["Al", 0.321, 0.3275, 0.9383], ["O", 0.2908, 0.5192, 0.6976]]}, "definitions": "The barrier for holes is the channel's valence edge less the insulator's, and that for electrons is the insulator's conduction edge less the channel's. By our own rule, the glass's valence edge passes over one filled level for every 20 anions, which in oxides usually puts it 0.2 to 0.7 eV under the highest, and with nitrogen can put it further. Its conduction edge passes over up to as many empty levels that are spread over fewer than ten atoms.", "run_times": ["r²SCAN and HSE06 on the channel's crystal (8 atoms): 8 s on 16 vCPUs (Intel Xeon).", "melt, quench and vibrations of the glass with PET-MAD, 6 runs (124 atoms): 2,344 to 2,467 s each on 4 vCPUs (AMD EPYC).", "r²SCAN relaxation of the glass in the DFT code, 6 runs (124 atoms): 138 to 359 s each on 16 vCPUs (AMD EPYC).", "levels of the glass in the DFT code, once with HSE06 and twice with dielectric-dependent PBE0, 6 runs (124 atoms): 211 to 644 s each on 16 vCPUs (AMD EPYC, Intel Xeon).", "melt and quench of the insulator on the channel with PET-MAD, 10 runs (301 atoms): 764 to 3,378 s each on 16 vCPUs (AMD EPYC, Intel Xeon).", "r²SCAN relaxation of the stack in the DFT code, 10 runs (397 atoms): 157 to 573 s each on 16 vCPUs (AMD EPYC, Intel Xeon)."]}